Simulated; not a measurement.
{"formula": "YBiSe3", "space_group": "P2_1/m", "property": "infrared spectrum", "method": {"name": "r²SCAN+rVV10, from the harmonic vibrations at Γ and the Born charges, with the response to a field in r²SCAN", "program": "dft", "known_error": "In our tests of r²SCAN on 200 measured infrared and Raman lines of 41 crystals, half of the frequencies were within 1.6% and nine in ten within 7%, soft ones worst, but no intensity was compared with a measurement."}, "notes": ["By symmetry, the optical modes are 10Ag + 5Bg, seen in Raman spectra alone; and 4Au + 8Bu, seen in infrared spectra alone.", "Only a few kinds of bond are examined in naming a mode's motion, so it may also stretch others.", "The lines are at their harmonic, transverse frequencies. Stability away from Γ wasn't calculated. Intensities are areas, averaged over directions and for a mole of the formula as it's written. A relative one has the largest as 100, and is null where symmetry forbids the line. Brackets give the direction of the field that is absorbed. Only the main shares of the kinetic energy are given.", "The values leave out spin–orbit coupling.", "The remaining notes are on the crystal's structure and ground state.", "Without spin–orbit coupling, the gap in r²SCAN+rVV10 of a compound of Pb, Bi or Po can be far wider than the real one, as it is in PbTe and Bi₂Te₃.", "With spin–orbit coupling a gap in r²SCAN+rVV10 is usually too narrow, so it needn't be nearer the real one than the gap without."], "structure": {"cell": {"a": 7.117, "b": 4.118, "c": 10.389, "beta": 100.81}, "sites": [["Y", "2e", 0.235, 0.25, 0.4784], ["Bi", "2e", 0.3505, 0.25, 0.8555], ["Se", "2e", 0.5559, 0.25, 0.3531], ["Se", "2e", 0.748, 0.25, -0.0154], ["Se", "2e", 0.9761, 0.25, 0.6638]], "relaxed_in": "r²SCAN+rVV10", "starting_structure": "a calculated one from the Alexandria database"}, "values": {"infrared_active_lines": 12, "strongest_line_cm-1": 111, "its_intensity_km_per_mol": 387, "total_intensity_km_per_mol": 1876, "highest_polar_longitudinal_frequency_cm-1": 237, "lines": [{"frequency_cm-1": 38, "symmetry": "Au (∥ b)", "relative_intensity": 10, "raman_active": false, "kinetic_energy": "Bi 42%, Se 34%, Y 24%"}, {"frequency_cm-1": 39, "symmetry": "Ag", "relative_intensity": null, "raman_active": true, "kinetic_energy": "Bi 72%, Se 25%"}, {"frequency_cm-1": 47, "symmetry": "Bg", "relative_intensity": null, "raman_active": true, "kinetic_energy": "Bi 84%, Se 16%"}, {"frequency_cm-1": 58, "symmetry": "Bu (⊥ b)", "relative_intensity": 11, "raman_active": false, "kinetic_energy": "Se 42%, Bi 34%, Y 23%"}, {"frequency_cm-1": 68, "symmetry": "Bu (⊥ b)", "relative_intensity": 53, "raman_active": false, "kinetic_energy": "Se 50%, Bi 42%", "motion": "stretches Bi–Se"}, {"frequency_cm-1": 72, "symmetry": "Ag", "relative_intensity": null, "raman_active": true, "kinetic_energy": "Se 50%, Y 42%"}, {"frequency_cm-1": 79, "symmetry": "Bg", "relative_intensity": null, "raman_active": true, "kinetic_energy": "Se 52%, Y 45%"}, {"frequency_cm-1": 90, "symmetry": "Ag", "relative_intensity": null, "raman_active": true, "kinetic_energy": "Bi 67%, Se 30%"}, {"frequency_cm-1": 107, "symmetry": "Ag", "relative_intensity": null, "raman_active": true, "kinetic_energy": "Se 75%", "motion": "stretches Bi–Se"}, {"frequency_cm-1": 111, "symmetry": "Au (∥ b)", "relative_intensity": 100, "raman_active": false, "kinetic_energy": "Se 82%", "motion": "stretches Bi–Se"}, {"frequency_cm-1": 113, "symmetry": "Ag", "relative_intensity": null, "raman_active": true, "kinetic_energy": "Se 88%"}, {"frequency_cm-1": 113, "symmetry": "Bu (⊥ b)", "relative_intensity": 47, "raman_active": false, "kinetic_energy": "Se 82%, Y 16%", "motion": "stretches Y–Se and Bi–Se"}, {"frequency_cm-1": 116, "symmetry": "Bg", "relative_intensity": null, "raman_active": true, "kinetic_energy": "Se 85%", "motion": "stretches Bi–Se"}, {"frequency_cm-1": 131, "symmetry": "Bu (⊥ b)", "relative_intensity": 32, "raman_active": false, "kinetic_energy": "Se 77%", "motion": "stretches Bi–Se"}, {"frequency_cm-1": 137, "symmetry": "Bg", "relative_intensity": null, "raman_active": true, "kinetic_energy": "Se 96%", "motion": "stretches Bi–Se"}, {"frequency_cm-1": 138, "symmetry": "Au (∥ b)", "relative_intensity": 7, "raman_active": false, "kinetic_energy": "Se 92%", "motion": "stretches Bi–Se"}, {"frequency_cm-1": 141, "symmetry": "Ag", "relative_intensity": null, "raman_active": true, "kinetic_energy": "Se 84%, Y 16%", "motion": "stretches Bi–Se"}, {"frequency_cm-1": 152, "symmetry": "Ag", "relative_intensity": null, "raman_active": true, "kinetic_energy": "Se 71%, Y 28%", "motion": "stretches Y–Se"}, {"frequency_cm-1": 161, "symmetry": "Au (∥ b)", "relative_intensity": 73, "raman_active": false, "kinetic_energy": "Y 52%, Se 48%", "motion": "stretches Y–Se"}, {"frequency_cm-1": 163, "symmetry": "Bg", "relative_intensity": null, "raman_active": true, "kinetic_energy": "Se 50%, Y 49%", "motion": "stretches Y–Se"}, {"frequency_cm-1": 166, "symmetry": "Bu (⊥ b)", "relative_intensity": 21, "raman_active": false, "kinetic_energy": "Se 81%, Y 19%", "motion": "stretches Y–Se"}, {"frequency_cm-1": 170, "symmetry": "Bu (⊥ b)", "relative_intensity": 78, "raman_active": false, "kinetic_energy": "Se 68%, Y 30%", "motion": "stretches Y–Se"}, {"frequency_cm-1": 175, "symmetry": "Ag", "relative_intensity": null, "raman_active": true, "kinetic_energy": "Se 77%, Bi 20%", "motion": "stretches Bi–Se"}, {"frequency_cm-1": 176, "symmetry": "Bu (⊥ b)", "relative_intensity": 13, "raman_active": false, "kinetic_energy": "Se 71%, Bi 26%", "motion": "stretches Bi–Se"}, {"frequency_cm-1": 190, "symmetry": "Ag", "relative_intensity": null, "raman_active": true, "kinetic_energy": "Se 74%, Y 17%", "motion": "stretches Bi–Se and Y–Se"}, {"frequency_cm-1": 209, "symmetry": "Ag", "relative_intensity": null, "raman_active": true, "kinetic_energy": "Y 72%, Se 25%", "motion": "stretches Y–Se"}, {"frequency_cm-1": 213, "symmetry": "Bu (⊥ b)", "relative_intensity": 41, "raman_active": false, "kinetic_energy": "Y 55%, Se 39%", "motion": "stretches Y–Se"}]}, "ground_state": {"method": "r²SCAN+rVV10", "program": "dft", "energy_above_hull_meV_per_atom": 36, "magnetic_order": "none"}, "notes_on_the_results": {"notes": ["The Born charges, as means over directions and each element's atoms, are 3.99 for Y, 4.50 for Bi and −2.83 for Se. A line's dipole needn't follow from the mean Born charges, since their principal values run from 1.96 to 6.06 for Bi and from −4.35 to −0.77 for Se."]}, "run_times": {"this_property": ["r²SCAN+rVV10 finite-difference Γ-point phonons with their ground state (10 atoms, 48 k-points): 97 s on 16 vCPUs (Intel Xeon).", "r²SCAN DFPT permittivity and Born charges with their ground state (10 atoms, 48 k-points, further k-points of its own for the field's response): 46 s on 16 vCPUs (AMD EPYC).", "Together these used 38 vCPU-minutes."]}}